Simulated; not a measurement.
{"formula": "C10H11ClO4S", "space_group": "P2_1", "property": "effective masses", "method": {"name": "r²SCAN+rVV10 without spin–orbit coupling or phonons, as the bare bands' conductivity masses, averaged over each edge's carriers at 300 K", "program": "The DFT code and BoltzTraP2 26.3.1"}, "notes": ["A carrier's mass is the harmonic mean over directions.", "The distance to the next band is the least at one k-point, among the states within 0.1 eV of the edge.", "Values are capped at 50 mₑ. A heavier mass is only rough, and the interpolation's noise can make it far too light.", "Coordinates of k are in the reciprocal axes of the conventional cell.", "The remaining notes are on the crystal's structure and ground state.", "In a crystal of molecules, the gap in r²SCAN+rVV10 was typically 35 to 45% narrower than by G₀W₀ in our tests."], "structure": {"cell": {"a": 10.671, "b": 4.976, "c": 10.831, "beta": 111.9}, "sites": [["C", "2a", -0.0056, 0, 0.294], ["C", "2a", 0.0212, 0.1786, 0.8909], ["C", "2a", 0.0538, 0.8821, 0.2117], ["C", "2a", 0.0644, 0.1847, 0.3908], ["C", "2a", 0.185, 0.9569, 0.2276], ["C", "2a", 0.196, 0.252, 0.4054], ["C", "2a", 0.2574, 0.1404, 0.3245], ["C", "2a", 0.3285, 0.9369, 0.8504], ["C", "2a", 0.437, 0.9012, 0.794], ["C", "2a", 0.4389, 0.1068, 0.6919], ["H", "2a", 0.0246, -0.0149, 0.8442], ["H", "2a", 0.0176, 0.2735, 0.4543], ["H", "2a", 0.0278, 0.6463, 0.0382], ["H", "2a", 0.1081, 0.4469, 0.718], ["H", "2a", 0.1254, 0.2408, 0.9458], ["H", "2a", 0.2311, 0.8719, 0.1625], ["H", "2a", 0.2296, 0.941, 0.7698], ["H", "2a", 0.345, 0.1282, 0.9038], ["H", "2a", 0.3594, 0.1948, 0.3366], ["H", "2a", 0.4347, 0.0006, 0.6021], ["H", "2a", 0.4668, 0.7205, 0.2686], ["O", "2a", 0.2033, 0.672, 0.5545], ["O", "2a", 0.3267, 0.2887, 0.6643], ["O", "2a", 0.4108, 0.5454, 0.5157], ["O", "2a", 0.4789, 0.2254, 0.1737], ["S", "2a", 0.2888, 0.4698, 0.5331], ["Cl", "2a", 0.3298, 0.6764, 0.9624]], "relaxed_in": "r²SCAN+rVV10", "starting_structure": "a measured one from the Crystallography Open Database"}, "values": {"electron_mass_mₑ": 3.9, "electron_masses_by_direction_mₑ": {"along a": 2.1, "along b": 3.5, "normal to the ab plane": "over 50"}, "electron_density_of_states_mass_mₑ": 6.9, "effective_density_of_conduction_states_at_300_K_per_cm3": 4.5e+20, "conduction_bottom_at": "zone-boundary point k = (0.5, 0.5, 0)", "distance_to_the_next_conduction_band_eV": 0.0, "hole_mass_mₑ": 5.2, "hole_masses_by_direction_mₑ": {"along b": 1.9, "at 3° from the normal to the ab plane": 27, "at 3° from a": "over 50"}, "hole_density_of_states_mass_mₑ": 8.6, "effective_density_of_valence_states_at_300_K_per_cm3": 6.3e+20, "valence_top_at": "near k = (0, 0.43, 0)", "distance_to_the_next_valence_band_eV": 0.0}, "ground_state": {"method": "r²SCAN+rVV10", "program": "dft", "energy_above_hull_meV_per_atom": 247, "magnetic_order": "none"}, "notes_on_the_results": {"notes": ["Electrons, whose edge lies at the zone-boundary point k = (0.5, 0.5, 0): 2.10 mₑ along a, 3.54 along b and 62 normal to the ab plane, with a harmonic mean of 3.88. Their density-of-states mass, with all bands and valleys, is 6.89 mₑ. Two bands meet at the edge, to within 5 meV.", "Holes, whose edge lies at a point near k = (0, 0.43, 0): 1.92 mₑ along b, 26.8 at 3° from the normal to the ab plane and 67 at 3° from a, with a harmonic mean of 5.23. Their density-of-states mass, with all bands and valleys, is 8.55 mₑ. At the edge's own wavevector, the next band lies 0.06 eV lower. Among the states within 0.1 eV of the edge, that vertical distance falls to zero.", "The remaining notes are on the crystal's structure and ground state.", "Its volume ends 6% smaller than in the measured structure from which it began. The calculation leaves out thermal and zero-point expansion."], "on_the_method": {"known_error": "We have no test on crystals of molecules or on bands as narrow as its electrons' and holes', whose masses depend strongly on the functional, and whose real carriers often hop as small polarons."}}, "run_times": {"this_property": ["r²SCAN+rVV10 single point with band energies, 6 runs (54 atoms, 24 k-points): from 9 s (bands at 2 k-points) to 76 s (bands at 320 k-points) on 16 vCPUs (AMD EPYC), summing to 4.1 min.", "BoltzTraP2, band interpolation and Boltzmann transport (54 atoms, 10 bands, 391 irreducible k-points): 7 s on 4 vCPUs (AMD EPYC).", "Together these used 66 vCPU-minutes."]}}